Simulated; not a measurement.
{"formula": "Na3Ca3InP4", "space_group": "P6_3mc", "property": "lattice thermal conductivity", "of": {"temperature_K": 300}, "method": {"name": "the phonons' Boltzmann equation with three-phonon, four-phonon and isotope scattering, and wave-like tunnelling between branches, on forces from r²SCAN", "program": "The DFT code, phono3py 4.13 and FourPhonon 1.3, with our own scripts for the force constants", "known_error": "In our test of r²SCAN near 300 K on 7 crystals with such strongly damped phonons, it was typically a factor of 1.4 from the measured value, and mostly too low."}, "notes": ["The conductivity is a mean over directions, for the perfect lattice as it is at 0 K, whether or not that survives to this temperature.", "The force constants were fitted to the forces in 64 randomly displaced supercells, with Born charges found by perturbation theory with r²SCAN.", "The strongest bonds set the cubic forces' share, which says little of a loosely held atom.", "The carriers' medians are weighted by the heat that each mode carries, and that of the free path needn't be the product of the other two. These medians follow whichever modes still carry the heat, so more scattering can raise them.", "Branches are counted from the lowest at each wavevector.", "The phonons' mesh has 441 wavevectors, and a listed mode's share of the heat is that of all its equivalent wavevectors together. The modes nearest Γ also stand for the longer waves that the mesh misses, so their shares, and those of the lowest frequencies, depend on the mesh.", "Tunnelling between branches is in the conductivity, and is left out of the shares of the heat and of the medians.", "An element's sites are numbered in the order in which the structure lists them.", "Wavevectors q are in the reciprocal axes of the conventional cell.", "The remaining notes are on the crystal's structure and ground state.", "The gap in r²SCAN is typically 20 to 30% too narrow, by our tests."], "caution": "Some of these results are doubtful; see the notes after them.", "values": {"conductivity_W_per_m_K": 1.1, "conductivity_by_axis_W_per_m_K": {"a": 0.95, "b": 0.95, "c": 1.4}, "isotopically_pure_conductivity_W_per_m_K": 1.1, "conductivity_in_100_nm_grains_W_per_m_K": 0.91, "conductivity_by_axis_within_one_100_nm_grain_W_per_m_K": {"a": 0.83, "b": 0.83, "c": 1.1}, "frequency_below_which_heat_is_carried_in_100_nm_grains_cm-1": {"50%": 42, "90%": 194}, "percent_of_heat_by_the_lowest_three_branches_in_100_nm_grains": 67, "lattice_thermal_diffusivity_mm2_per_s": 0.69, "isochoric_heat_capacity_MJ_per_m3_K": 1.58, "heat_carriers": {"median_free_path_nm": 20, "median_speed_km_per_s": 2.5, "median_lifetime_ps": 7.4, "percent_of_heat_capacity_that_carries_half_the_heat": 0.35}, "frequency_below_which_heat_is_carried_cm-1": {"50%": 36, "90%": 169}, "percent_of_heat_by_frequency_cm-1": {"0 to 25": 17, "25 to 50": 52, "50 to 75": 10, "75 to 100": 4, "100 to 125": 3, "125 to 150": 3, "150 to 175": 3, "175 to 200": 2, "200 to 225": 3, "over 225": 4}, "percent_of_heat_by_branch": {"1": 17, "2": 30, "3": 28, "4": 2, "5": 1, "6": 1, "7 to 66": 22}, "modes_that_carry_the_most_heat": [{"branch": 3, "at": "q = (1/7, 0, 1/9)", "equivalent_wavevectors": 12, "frequency_cm-1": 37, "speed_km_per_s": 4.5, "lifetime_ps": 9.5, "percent_of_heat": 8.4}, {"branch": 3, "at": "q = (0, 0, 1/9)", "equivalent_wavevectors": 2, "frequency_cm-1": 29, "speed_km_per_s": 5.5, "lifetime_ps": 30, "percent_of_heat": 7.6}, {"branch": 2, "at": "q = (1/7, 0, 1/9)", "equivalent_wavevectors": 12, "frequency_cm-1": 25, "speed_km_per_s": 3.1, "lifetime_ps": 16, "percent_of_heat": 6.9}, {"branch": 2, "at": "q = (1/7, 0, 0)", "equivalent_wavevectors": 6, "frequency_cm-1": 15, "speed_km_per_s": 2.5, "lifetime_ps": 38, "percent_of_heat": 6.0}, {"branch": 3, "at": "q = (1/7, 0, 0)", "equivalent_wavevectors": 6, "frequency_cm-1": 28, "speed_km_per_s": 4.6, "lifetime_ps": 9.1, "percent_of_heat": 5.2}, {"branch": 1, "at": "q = (1/7, 0, 1/9)", "equivalent_wavevectors": 12, "frequency_cm-1": 19, "speed_km_per_s": 2.3, "lifetime_ps": 12, "percent_of_heat": 2.8}, {"branch": 3, "at": "q = (1/7, 0, 2/9)", "equivalent_wavevectors": 12, "frequency_cm-1": 58, "speed_km_per_s": 3.8, "lifetime_ps": 5.1, "percent_of_heat": 2.6}, {"branch": 1, "at": "q = (0, 0, 1/9)", "equivalent_wavevectors": 2, "frequency_cm-1": 13, "speed_km_per_s": 2.5, "lifetime_ps": 48, "percent_of_heat": 2.5}], "heat_capacity_weighted_anharmonic_linewidth_percent_of_frequency": 4.8, "cubic_forces_at_classical_thermal_displacements_percent_of_harmonic": 21, "four_phonon_percent_of_heat_carrying_phonons_scattering": 14, "tunnelling_percent_of_conductivity": 33}, "structure": {"cell": {"a": 9.354, "c": 7.103}, "sites": [["Na", "6c", 0.1364, 0.8636, 0], ["Ca", "6c", 0.472, 0.528, 0.3372], ["In", "2b", "1/3", "2/3", 0.7171], ["P", "2b", "1/3", "2/3", 0.0799], ["P", "6c", 0.1862, 0.8138, 0.5988]], "relaxed_in": "r²SCAN", "starting_structure": "a measured one from the Crystallography Open Database"}, "ground_state": {"method": "r²SCAN", "program": "dft", "energy_above_hull_meV_per_atom": 5, "magnetic_order": "none"}, "notes_on_the_results": {"notes": ["The conductivity would be 12% higher without four-phonon scattering, and unchanged in the relaxation-time approximation.", "Our own correction for the longest sound waves, which phono3py's mesh samples poorly, gives 12% of the conductivity.", "The grains' walls are taken to scatter every phonon. The conductivity in grains includes 0.36 W/(m K) of tunnelling, which was calculated again with the walls' scattering added to the modes' widths. The values by axis within one grain include tunnelling.", "Tunnelling isn't calculated again for the mean values without four-phonon scattering and with one isotope of each element, but is held at 0.36 W/(m K).", "By the fitted force constants, the lowest optical mode at Γ is 59 cm⁻¹, with 45% of its kinetic energy on Ca, 35% on P (25% on P1 and 10% on P2) and 17% on Na; and the lowest mode of the waves that double the cell, at M, is 36 cm⁻¹, with 47% of its kinetic energy on Ca, 36% on P (19% on P1 and 17% on P2) and 16% on Na. Under 40 cm⁻¹ the fit can be off by tens of cm⁻¹, and can hide a weak instability. A mode can be low because its atoms are heavy, so these shares needn't show which atom is held most loosely.", "At 300 K its phonons are strongly damped. Heat then also shifts their frequencies, which is left out, and can change the value by a third or more.", "A separate calculation of its harmonic spectrum, by frozen waves, found no imaginary mode at its own wavevectors."]}, "run_times": {"this_property": ["Drawing of randomly displaced supercells: 2 s on 4 vCPUs (Intel Xeon).", "r²SCAN single point, 68 runs: from 7 s (66 atoms, 4 k-points) to 73 s (110 atoms, 2×2×2 k-mesh) on 16 vCPUs, summing to 22 min.", "r²SCAN DFPT permittivity and Born charges with their ground state (22 atoms, 80 k-points, further k-points of its own for the field's response): 81 s on 16 vCPUs (Intel Xeon).", "phono3py and FourPhonon, phonon Boltzmann transport with three-phonon scattering and randomly sampled four-phonon processes, after a fit of force constants to given forces (22 atoms, 441 three-phonon q-points): 3.8 min on 16 vCPUs (Intel Xeon).", "Together these used 7.1 vCPU-hours."]}}